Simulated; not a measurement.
{"material": "amorphous C₆₃Si₃₇ at 2.143 g/cm³", "nominal_atomic_percent": {"C": 63.0, "Si": 37.0}, "how_its_cells_were_made": "Learned potentials (NEPs) cooled 6 melts of about 100 atoms (starting temperature 3500 to 4100 K) at 7.7 to 31 K/ps, at the stated density. Of several coolings of each, the amorphous one of lowest energy was annealed by the learned potential PET-MAD. The amorphous ones were 6 from NEP89. VASP, in r²SCAN+rVV10 without spin, then relaxed each glass's atoms at 0 K. Springs hindered gas molecules from forming while it was hot. The density is an input. So fast a quench leaves far more dangling bonds than a real film has, and the composition may really crystallise or unmix.", "cell": "Number 5 of 6. One cell's values scatter about the glass's.", "atoms_in_the_cell": {"C": 63, "Si": 37}, "structure": {"method": "A learned potential's quench, last relaxed in r²SCAN+rVV10 by our DFT code.", "cubic_cell_side_angstrom": 11.164, "positions_angstrom": {"C": [[2.81, 4.42, 6.42], [7.24, 1.06, 5.96], [8.14, 3.58, 10.08], [4.69, 10.69, 5.33], [3.92, 8.63, 6.7], [0.04, 4.26, 5.03], [2.97, 7.21, 1.48], [2.56, 2.37, 0.92], [3.8, 9.67, 5.64], [3.31, 8.16, 0.47], [9.38, 8.82, 9.78], [9.86, 9.59, 5.71], [10.67, 9.23, 2.95], [2.83, 9.83, 9.9], [4.1, 0.8, 5.03], [8.13, 5.0, 6.03], [10.97, 2.8, 2.08], [6.29, 2.34, 0.32], [4.77, 8.97, 7.76], [2.05, 10.7, 9.11], [5.67, 7.58, 0.62], [9.85, 7.24, 1.33], [7.5, 6.8, 8.68], [4.5, 4.56, 3.75], [2.3, 4.77, 2.72], [8.11, 0.78, 7.26], [0.12, 3.42, 9.84], [8.62, 3.8, 2.76], [0.94, 8.91, 0.03], [7.91, 7.52, 3.92], [5.77, 10.74, 9.01], [9.86, 5.53, 8.57], [2.66, 0.83, 4.6], [0.67, 10.56, 8.76], [1.31, 5.76, 2.56], [1.64, 6.98, 1.97], [2.44, 9.71, 5.3], [7.63, 3.54, 8.58], [5.4, 6.77, 1.76], [1.81, 10.82, 4.72], [11.14, 0.3, 7.88], [3.65, 5.24, 2.8], [8.09, 2.99, 3.76], [0.2, 3.48, 8.45], [0.86, 7.03, 6.3], [3.79, 2.23, 0.56], [2.32, 8.98, 10.91], [5.8, 4.9, 4.03], [10.07, 3.91, 2.32], [4.03, 6.43, 2.06], [5.01, 1.88, 0.02], [6.14, 2.25, 5.98], [4.75, 2.02, 5.36], [5.69, 10.05, 7.65], [10.83, 4.65, 7.72], [10.39, 1.13, 4.56], [2.19, 2.19, 4.23], [8.8, 9.85, 8.84], [8.18, 10.83, 3.37], [7.02, 7.58, 11.15], [7.14, 7.13, 9.89], [4.62, 8.24, 11.13], [7.91, 4.91, 1.97]], "Si": [[9.79, 4.04, 6.21], [9.53, 5.44, 1.09], [1.06, 2.07, 10.7], [5.83, 3.0, 7.87], [4.89, 1.28, 9.3], [8.07, 9.49, 4.64], [9.56, 10.66, 7.28], [9.33, 10.34, 2.05], [8.69, 8.43, 0.39], [7.6, 0.01, 8.99], [0.49, 2.37, 5.08], [10.89, 5.27, 3.49], [3.77, 4.54, 7.94], [1.73, 2.93, 2.53], [0.84, 1.93, 7.42], [4.59, 9.35, 9.6], [8.68, 6.58, 5.3], [6.93, 3.8, 5.0], [10.34, 7.86, 6.37], [2.22, 8.13, 6.23], [3.53, 3.42, 4.99], [7.03, 4.03, 0.46], [9.66, 7.57, 3.15], [0.32, 8.19, 1.56], [6.39, 10.54, 5.97], [2.56, 1.29, 8.88], [8.05, 1.79, 10.82], [8.89, 2.39, 7.62], [11.08, 9.4, 9.89], [1.07, 5.19, 6.39], [8.53, 1.23, 4.35], [10.28, 1.33, 1.02], [11.04, 10.54, 4.44], [9.82, 4.53, 10.17], [8.05, 5.22, 7.94], [9.38, 7.38, 8.5], [6.74, 6.13, 2.91]]}}, "density": {"method": "It's an input.", "g_per_cm3": 2.14}, "pressure": {"method": "The static pressure at that density, in r²SCAN+rVV10 by our DFT code.", "known_error": "It was within 1.5 GPa of VASP's in 19 films. It depends on the quench, and isn't a prediction of a deposited film's stress.", "gpa": -5.5}, "thermal_conductivity": {"method": "Calculated by the harmonic theory of Allen and Feldman, in r²SCAN+rVV10 without spin, by our plane-wave PAW DFT code. That relaxed the cell's atoms again at its volume, to 0.003 eV/Å, and found its force constants by perturbation theory, at 500 eV and the k-point (¼, ¼, ¼). They were interpolated to 4×4×4 wavevectors. The long-ranged forces of the Born charges are left out in this cell, where the filled and empty levels at that k-point, which may be a defect's, lie within 0.5 eV, and the levels there are smeared by 0.05 eV. A mode's diffusivity sums its couplings to the others by the heat flux, and we gave that sum's delta function a Gaussian's standard deviation of 1.7 meV, which is four spacings of the lower half of the modes. The modes have Bose–Einstein statistics, and the structure is frozen at every temperature. Anharmonicity, the long free paths of sound waves, any electrons' heat and a film's interfaces are left out.", "known_error": "It failed its check, and can read far too low. For 17 films of silicon nitride, silicon and carbon at room temperature, it gave a median 0.7 of the measured value, and 0.4 to 1.0 for eight in ten. It told them apart no better than one constant does. Hydrogenated silicon came out at a third of the measured value, and a bulk diamond-like carbon at under a tenth. Three carbon films read 0.8 to 1.5 at room temperature, and 0.4 to 0.9 at 100 K.", "cautions": ["Some of these results are doubtful; see the notes after them."], "at_300_k_w_per_m_k": 0.896, "along_x_y_and_z_at_300_k_w_per_m_k": [1.07, 0.857, 0.759], "by_temperature_w_per_m_k": {"100 K": 0.393, "150 K": 0.599, "200 K": 0.74, "250 K": 0.833, "300 K": 0.896, "400 K": 0.972, "500 K": 1.01, "600 K": 1.04}, "notes_on_the_results": {"cautions": ["In this cell, halving or doubling the Gaussian changes the value at 100 K by 12%."]}}, "notes_on_the_results": {"remarks": ["The cells that count have small voids, as 2% of their volume lies over 2.5 Å from any atom."]}, "run_times": ["r²SCAN+rVV10 relaxation, perturbation theory and Allen–Feldman sums in our DFT code (100 atoms): 514 s on 16 vCPUs (AMD EPYC)."]}